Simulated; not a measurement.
{"formula": "Pt5Al3", "space_group": "Pbam", "property": "core-level shift in X-ray photoemission", "of": {"line": "Pt 4f", "reference": "platinum, in space group 225"}, "method": {"name": "r²SCAN without spin–orbit coupling, with a core electron lifted to the Fermi level on one atom in a supercell of 64 atoms, and the valence electrons relaxed (ΔSCF). Our own script subtracts the reference crystal's result", "program": "VASP 6.6.1", "known_error": "In our tests on 43 lines of metals it missed the measured shifts by 0.3 eV on average, and Pd's and Pt's in intermetallics were about 0.6 too high."}, "notes": ["The sites of Pt are numbered as the structure lists them, and a value without a site is the mean over its atoms.", "A positive shift is a higher binding energy than the reference's. The initial-state part is from the level's depth in the ground state, and the screening part is positive where the hole is screened less well than in the reference. Satellites, vibrations and surfaces are left out.", "The level's depth is from the crystal's own cell, and the screening part from two runs of the supercell with the same settings, with the hole and without. There the hole's atom is a species of its own, and the others may have softer PAW files.", "The reference was calculated at its measured structure."], "values": {"binding_energy_from_the_fermi_level_eV": 72.15, "binding_energy_shift_eV": 1.08, "initial_state_part_eV": 0.44, "screening_part_eV": 0.63, "binding_energy_from_the_fermi_level_by_site_eV": {"Pt1": 72.08, "Pt2": 72.06, "Pt3": 72.26}, "binding_energy_shift_by_site_eV": {"Pt1": 1.01, "Pt2": 0.99, "Pt3": 1.19}, "initial_state_part_by_site_eV": {"Pt1": 0.36, "Pt2": 0.38, "Pt3": 0.54}, "screening_part_by_site_eV": {"Pt1": 0.65, "Pt2": 0.61, "Pt3": 0.65}, "counted_from": "the Fermi level", "reference_counted_from": "the Fermi level"}, "structure": {"cell": {"a": 5.423, "b": 10.797, "c": 3.97}, "sites": [["Pt", "2a", 0, 0, 0], ["Pt", "4g", 0.0692, 0.2686, 0], ["Pt", "4h", 0.2076, 0.6073, 0.5], ["Al", "2c", 0, 0.5, 0], ["Al", "4h", 0.1834, 0.8606, 0.5]], "relaxed_in": "r²SCAN", "starting_structure": "a calculated one from the Materials Project"}, "ground_state": {"method": "r²SCAN", "program": "our DFT code", "energy_above_hull_meV_per_atom": 0, "magnetic_order": "none"}, "run_times": {"this_property": ["VASP, r²SCAN ground state with its core levels, 2 runs: 17 s (1 atom, 24×24×24 k-mesh) and 5.1 min (16 atoms, 378 k-points) on 16 vCPUs (AMD EPYC).", "VASP, r²SCAN ΔSCF core-level binding energy from a ground state and a core-hole run, 4 runs: from 4.8 min (27 atoms, 4×4×4 k-mesh) to 20 min (64 atoms, 36 k-points) on 16 vCPUs, summing to 57 min.", "Together these used 17 vCPU-hours.", "Its runs, timed or not, include those on its reference."]}}